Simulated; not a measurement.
{"formula": "CsLuMnSe3", "space_group": "Cmcm", "property": "refractive index and optical absorption", "method": {"name": "r²SCAN+rVV10 by independent particles, moved to HSE06's gap, without excitons, local fields, phonons or spin–orbit coupling", "program": "dft", "known_error": "We have no test on magnets, and in our tests on 54 other crystals with direct gaps over 1.2 eV, it missed the refractive index measured below the gap by 3% on average."}, "notes": ["In a magnet one shift for all transitions is crude, and those within an ion's own shell, which colour many such crystals, are missing.", "The onsets share the error of HSE06's gap. In our tests on eight chalcogenides of divalent manganese, HSE06 missed the measured gap by 0.3 eV on average, and was about 1 eV too narrow in the one oxide.", "The remaining notes are on the crystal's structure and ground state.", "Without a U, the gap in r²SCAN+rVV10 of a compound with moments on an open d shell can be several times too narrow.", "r²SCAN+rVV10 can choose the wrong magnetic order, or give one to a crystal that really has none."], "structure": {"cell": {"a": 4.098, "b": 15.82, "c": 10.822}, "sites": [["Cs", "4c", 0, 0.2596, 0.25], ["Lu", "4a", 0, 0, 0], ["Mn", "4c", 0, 0.5409, 0.25], ["Se", "4c", 0, 0.9468, 0.25], ["Se", "8f", 0, 0.3822, 0.551]], "relaxed_in": "r²SCAN+rVV10", "starting_structure": "a calculated one, made by putting other elements into a structure from the Materials Project or the Crystallography Open Database and relaxing it with the learned potential PET-OMat"}, "values": {"refractive_index_at_long_wavelengths": 2.28, "electronic_permittivity": 5.21, "refractive_index_at_589_nm": 2.42, "refractive_index_at_589_nm_by_polarisation": {"along a": 2.47, "along b": 2.27, "along c": 2.51}, "birefringence_at_long_wavelengths": 0.173, "birefringence_at_589_nm": 0.246, "abbe_number": 12, "onset_of_direct_absorption_at_1_per_μm_eV": 3.24, "onset_above_band_gap_eV": 0.19, "onset_of_direct_absorption_at_10_per_μm_eV": 3.32, "direct_absorption_at_589_nm_per_μm": 0, "efficiency_of_an_ideal_solar_cell_0.5_μm_thick_by_direct_absorption_percent": 2.6}, "ground_state": {"method": "r²SCAN+rVV10", "program": "dft", "energy_above_hull_meV_per_atom": 0, "magnetic_order": "antiferromagnetic"}, "notes_on_the_results": {"notes": ["Every transition is moved up by 0.90 eV, which makes the least direct gap 3.10 eV, as in HSE06. The band gap in HSE06 is 3.06 eV, and without phonons nothing is absorbed between the two.", "The transition across r²SCAN+rVV10's least direct gap is forbidden or nearly so: its Kane energy 2|p|²/m is under 0.01 eV. The first transition at that point whose mean Kane energy is 1 eV or more lies 0.56 eV higher.", "Some polarisation reaches 1 per μm at 3.22 eV, and at 3.37 eV all of them do, a spread of 0.15 eV. By axis, it is first reached at 3.24 eV along a, 3.37 eV along b and 3.22 eV along c.", "Up to 10 eV, the mean ε₂, smoothed by 0.1 eV, has 5 peaks, of which the lowest in energy and the most prominent are 5.1 at 3.8 eV, 4.3 at 4.3 eV, 5.9 at 5.5 eV and 6.5 at 8.1 eV.", "Sunlight (AM1.5G) offers 1.6 mA/cm² above the band gap of 3.06 eV, of which a film 500 nm thick on a mirror, with no reflection at its front, absorbs 1.0. With only the radiative loss of a perfect absorber with that gap, a film's efficiency would be 2.6%."]}, "run_times": {"this_property": ["HSE06 single point with band energies (24 atoms, 12 k-points, bands at 9 k-points, spin-polarised): 2.8 min on 32 vCPUs (Intel Xeon).", "r²SCAN+rVV10 single point with independent-particle optics (24 atoms, 60 k-points, 357 bands, k·p interpolation between the k-points, spin-polarised): 6.7 min on 16 vCPUs (Intel Xeon).", "r²SCAN+rVV10 single point with independent-particle optics (24 atoms, 60 k-points, 1 k-point for the optics, 85 empty bands, spin-polarised): 3.4 min on 16 vCPUs (Intel Xeon).", "Together these used 4.1 vCPU-hours."]}}